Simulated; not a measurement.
{"formula": "CaMg4Pd5", "space_group": "P4/mmm", "property": "plasma frequency and Fermi velocity", "method": {"name": "r²SCAN", "program": "The DFT code and BoltzTraP2 26.3.1", "known_error": "In our tests on 28 metals, its plasma frequencies missed the measured ones by 13% in the median and were mostly too high, most of all in the magnets Fe and FeSn, at 1.7 and 2.6 times the measured."}, "notes": ["BoltzTraP2 interpolated the bands from 15351 irreducible k-points. The sums over the Fermi surface are at 300 K, without spin–orbit coupling. The plasma frequency is Drude's, unscreened. All electrons are taken to have one mean free path λ, which isn't calculated. Correlations that make electrons heavier are left out."], "values": {"plasma_frequency_eV": 5.81, "rms_fermi_velocity_1e5_m_per_s": 7.57, "resistivity_times_mean_free_path_1e-16_ohm_m2": 11.8, "lowest_plasma_frequency_eV": 5.05, "highest_plasma_frequency_eV": 6.15, "resistivity_times_mean_free_path_along_best_axis_1e-16_ohm_m2": 10.2, "resistivity_times_mean_free_path_along_worst_axis_1e-16_ohm_m2": 16.9}, "structure": {"cell": {"a": 3.172, "c": 16.667}, "sites": [["Ca", "1a", 0, 0, 0], ["Mg", "2g", 0, 0, 0.2151], ["Mg", "2g", 0, 0, 0.4054], ["Pd", "1d", 0.5, 0.5, 0.5], ["Pd", "2h", 0.5, 0.5, 0.1231], ["Pd", "2h", 0.5, 0.5, 0.312]], "relaxed_in": "r²SCAN", "starting_structure": "a calculated one from the Alexandria database"}, "ground_state": {"method": "r²SCAN", "program": "dft", "energy_above_hull_meV_per_atom": 26, "magnetic_order": "none"}, "notes_on_the_results": {"notes": ["The plasma frequency is 6.15 eV in the ab plane and 5.05 along c, with a root mean square of 5.81. On their own k-mesh, these sums have 0.38 states per eV and atom at the Fermi level.", "The resistivity times λ is 10.2 × 10⁻¹⁶ Ω m² in the ab plane and 16.9 along c, with a harmonic mean of 11.8."]}, "run_times": {"this_property": ["r²SCAN single point with band energies (10 atoms, 288 k-points, bands at 63 k-points): 22 s on 4 vCPUs (AMD EPYC).", "r²SCAN single point with band energies, 29 runs (10 atoms, 288 k-points): from 10 s (bands at 144 k-points) to 26 s (bands at 1,181 k-points) on 16 vCPUs (AMD EPYC), summing to 9.9 min.", "BoltzTraP2, band interpolation and Boltzmann transport, 5 runs (10 atoms, 9 bands): from 14 s (330 irreducible k-points) to 49 s (2,079 irreducible k-points) on 4 vCPUs (AMD EPYC), summing to 1.9 min.", "BoltzTraP2, band interpolation and Boltzmann transport, 2 runs (10 atoms, 9 bands): 3.3 min (5,580 irreducible k-points) and 22 min (15,351 irreducible k-points) on 32 vCPUs.", "Together these used 16 vCPU-hours."]}}